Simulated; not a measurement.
{"formula": "TaV2Sb", "space_group": "P4_2/mmc", "property": "plasma frequency and Fermi velocity", "method": {"name": "r²SCAN", "program": "The DFT code and BoltzTraP2 26.3.1", "known_error": "In our tests on 28 metals, its plasma frequencies missed the measured ones by 13% in the median and were mostly too high, most of all in the magnets Fe and FeSn, at 1.7 and 2.6 times the measured."}, "notes": ["BoltzTraP2 interpolated the bands from 1800 irreducible k-points. The sums over the Fermi surface are at 300 K, without spin–orbit coupling. The plasma frequency is Drude's, unscreened. All electrons are taken to have one mean free path λ, which isn't calculated. Correlations that make electrons heavier are left out.", "These are the figures of the magnetic order that is given, and can change much with that order."], "caution": "The crystal's structure or ground state is in some doubt; see the notes after the results.", "structure": {"cell": {"a": 4.999, "c": 5.171}, "sites": [["Ta", "2e", 0, 0, 0.25], ["V", "4k", 0.2427, 0.5, 0.5], ["Sb", "2c", 0, 0.5, 0]], "relaxed_in": "r²SCAN", "starting_structure": "a calculated one from the Open Quantum Materials Database"}, "values": {"plasma_frequency_eV": 1.91, "rms_fermi_velocity_1e5_m_per_s": 2.61, "resistivity_times_mean_free_path_1e-16_ohm_m2": 37.5, "lowest_plasma_frequency_eV": 1.89, "highest_plasma_frequency_eV": 1.93, "resistivity_times_mean_free_path_along_best_axis_1e-16_ohm_m2": 37.0, "resistivity_times_mean_free_path_along_worst_axis_1e-16_ohm_m2": 37.7}, "ground_state": {"method": "r²SCAN", "program": "dft", "energy_above_hull_meV_per_atom": 70, "magnetic_order": "antiferromagnetic", "kind_of_order_is_decided_in_this_method": false}, "notes_on_the_results": {"notes": ["The plasma frequency is 1.89 eV in the ab plane and 1.93 along c, with a root mean square of 1.91. On their own k-mesh, these sums have 0.33 states per eV and atom at the Fermi level.", "The resistivity times λ is 37.7 × 10⁻¹⁶ Ω m² in the ab plane and 37.0 along c, with a harmonic mean of 37.5.", "The remaining notes are on the crystal's structure and ground state.", "The magnetic order is undecided, since the lowest states are too close to rank with confidence. DFT often gives a metal weak moments that the real one lacks, so this one's may not be real."]}, "run_times": {"this_property": ["r²SCAN single point with band energies, 8 runs (8 atoms, 686 k-points, spin-polarised): from 39 s (bands at 260 k-points) to 85 s (bands at 320 k-points) on 16 vCPUs (Intel Xeon), summing to 8.5 min.", "BoltzTraP2, band interpolation and Boltzmann transport, 4 runs (8 atoms, 18 bands): from 4 s (112 irreducible k-points) to 19 s (1,800 irreducible k-points) on 4 vCPUs (AMD EPYC), summing to 33 s.", "Together these used 2.3 vCPU-hours."]}}